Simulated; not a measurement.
{"formula": "CaNiSi2", "space_group": "Cmcm", "property": "orbital make-up of the electronic states", "method": {"name": "r²SCAN, with Löwdin's projections of the states", "program": "our DFT code", "known_error": "In our tests on 61 crystals, our DFT code and VASP agreed within 0.05 eV on a centre and 1 point on a share nine times in ten, but another choice of orbitals often changes a share by 10 to 60% of itself, and typically moves a centre by 0.1 eV, or by 0.3 for an early metal's d and 0.7 for a metal's p."}, "notes": ["Our DFT code projects the states on free atoms' orbitals, made orthogonal by Löwdin's method, and our own script averages over energy, so counts and shares are approximate.", "A shell's centre is the mean energy of the middle 80% of its filled states, over all its element's atoms, and its marks are the means around their 10% and 90% points. Its count includes its share of the bonds, so a formally empty shell has one too.", "Energies are from the Fermi level, and states are counted down to −12 eV, or −17 for Si 3p. A shell may have gaps between its marks, so its centre is a mean and needn't be a level. Weight in a distant band can pull a mark far out, and the centre too.", "Densities of states are of both spins, and are converged to about 5%, except beside narrow peaks and in dips. Those at the Fermi level are averaged over about 0.1 eV, so beside a steep edge they take in its tail.", "The rest of the states lies in shells that aren't named, such as most elements' outer s, or in no orbital, as between the atoms. Most metals' empty p shells aren't projected on, so their neighbours' counts and shares take in part of that weight.", "The empty d shell of Ca is projected on for the shares, and not for the counts.", "The d shell of Ca is wide enough to take in part of the neighbours' states, so its weight at the Fermi level can be too high."], "values": {"filled_shells": {"Ni 3d": {"electrons_per_atom": 8.9, "centre_eV": -2.42, "lower_mark_eV": -3.9, "upper_mark_eV": -1.2}, "Si 3p": {"electrons_per_atom": 3.2, "centre_eV": -3.33, "lower_mark_eV": -7.3, "upper_mark_eV": -0.7}}, "states_at_the_fermi_level_per_eV_per_atom": 0.39, "mean_states_per_eV_per_atom_in_ranges_from_the_fermi_level": {"−1.5 to 0 eV": 0.53, "−0.3 to 0 eV": 0.44, "0 to 0.3 eV": 0.33, "0 to 1.5 eV": 0.3}, "shares_at_the_fermi_level_percent": {"Si 3p": 41, "Ni 3d": 28, "Ca 3d": 18, "the rest": 13}, "states_at_the_fermi_level_per_eV_per_atom_of_its_element": {"Ca 3d": 0.28, "Ni 3d": 0.45, "Si 3p": 0.32}}, "structure": {"cell": {"a": 4.083, "b": 16.765, "c": 3.896}, "sites": [["Ca", "4c", 0, 0.1078, 0.25], ["Ni", "4c", 0, 0.3224, 0.25], ["Si", "4c", 0, 0.459, 0.25], ["Si", "4c", 0, 0.7507, 0.25]], "relaxed_in": "r²SCAN", "starting_structure": "a calculated one from the Materials Cloud three-dimensional crystals database, as copied in the data set Massive Atomic Diversity"}, "ground_state": {"method": "r²SCAN", "program": "our DFT code", "energy_above_hull_meV_per_atom": 0, "magnetic_order": "none"}, "notes_on_the_results": {"notes": ["Within 1.5 eV of the Fermi level the density of states, per eV and atom and averaged over about 0.1 eV, is highest (0.68) at the lower end of that range. Within 1.5 eV of the Fermi level it is lowest (0.22) at +1.35 eV."]}, "run_times": {"this_property": ["Our DFT code, r²SCAN single point with density of states, 2 runs (8 atoms, 9×9×9 k-mesh, 17×17×17 k-mesh for the density of states): 21 to 44 s each on 16 vCPUs.", "Of these, the runs added for the analysis of the shells used 12 vCPU-minutes.", "Of these, the runs added for the analysis of the Fermi level used 5.6 vCPU-minutes."]}}